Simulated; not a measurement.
{"formula": "Sr2Ag4SnGe3", "space_group": "P-4m2", "property": "orbital make-up of the electronic states", "method": {"name": "r²SCAN, with Löwdin's projections of the states", "program": "our DFT code", "known_error": "In our tests on 61 crystals, our DFT code and VASP agreed within 0.05 eV on a centre and 1 point on a share nine times in ten, but another choice of orbitals often changes a share by 10 to 60% of itself, and typically moves a centre by 0.1 eV, or by 0.3 for an early metal's d and 0.7 for a metal's p."}, "notes": ["Our DFT code projects the states on free atoms' orbitals, made orthogonal by Löwdin's method, and our own script averages over energy, so counts and shares are approximate.", "A shell's centre is the mean energy of the middle 80% of its filled states, over all its element's atoms, and its marks are the means around their 10% and 90% points. Its count includes its share of the bonds, so a formally empty shell has one too.", "Energies are from the Fermi level, and states are counted down to −12 eV, or −17 for Sn 5s, Sn 5p, Ge 4s and Ge 4p. A shell may have gaps between its marks, so its centre is a mean and needn't be a level. Weight in a distant band can pull a mark far out, and the centre too.", "Densities of states are of both spins, and are converged to about 5%, except beside narrow peaks and in dips. Those at the Fermi level are averaged over about 0.1 eV, so beside a steep edge they take in its tail.", "The rest of the states lies in shells that aren't named, such as most elements' outer s, or in no orbital, as between the atoms. Most metals' empty p shells aren't projected on, so their neighbours' counts and shares take in part of that weight.", "The empty d shell of Sr is projected on for the shares, and not for the counts.", "The d shell of Sr is wide enough to take in part of the neighbours' states, so its weight at the Fermi level can be too high.", "These states are calculated without spin–orbit coupling, which would split Sn 5p."], "structure": {"cell": {"a": 4.47, "c": 11.333}, "sites": [["Sr", "2g", 0, 0.5, 0.2363], ["Ag", "1a", 0, 0, 0], ["Ag", "1b", 0.5, 0.5, 0], ["Ag", "2g", 0, 0.5, 0.6463], ["Sn", "1c", 0.5, 0.5, 0.5], ["Ge", "1d", 0, 0, 0.5], ["Ge", "2g", 0, 0.5, 0.8722]], "relaxed_in": "r²SCAN", "starting_structure": "a calculated one from the Alexandria database"}, "values": {"filled_shells": {"Ag 4d": {"electrons_per_atom": 9.8, "centre_eV": -5.14, "lower_mark_eV": -5.8, "upper_mark_eV": -4.1}, "Sn 5s": {"electrons_per_atom": 1.6, "centre_eV": -7.2, "lower_mark_eV": -10.0, "upper_mark_eV": -2.2}, "Sn 5p": {"electrons_per_atom": 3.0, "centre_eV": -2.85, "lower_mark_eV": -7.1, "upper_mark_eV": -0.5}, "Ge 4s": {"electrons_per_atom": 1.7, "centre_eV": -8.32, "lower_mark_eV": -9.8, "upper_mark_eV": -2.8}, "Ge 4p": {"electrons_per_atom": 3.4, "centre_eV": -2.43, "lower_mark_eV": -5.7, "upper_mark_eV": -0.4}}, "states_at_the_fermi_level_per_eV_per_atom": 0.39, "mean_states_per_eV_per_atom_in_ranges_from_the_fermi_level": {"−1.5 to 0 eV": 0.49, "−0.3 to 0 eV": 0.45, "0 to 0.3 eV": 0.38, "0 to 1.5 eV": 0.28}, "shares_at_the_fermi_level_percent": {"Ge 4p": 48, "Sr 4d": 17, "Sn 5p": 11, "Ag 4d": 10, "Ge 4s": 4, "Sn 5s": 2, "the rest": 8}, "states_at_the_fermi_level_per_eV_per_atom_of_its_element": {"Sr 4d": 0.33, "Ag 4d": 0.092, "Sn 5s": 0.071, "Sn 5p": 0.42, "Ge 4s": 0.045, "Ge 4p": 0.62}}, "ground_state": {"method": "r²SCAN", "program": "our DFT code", "energy_above_hull_meV_per_atom": 72, "magnetic_order": "none"}, "notes_on_the_results": {"notes": ["Within 1.5 eV of the Fermi level the density of states, per eV and atom and averaged over about 0.1 eV, is highest (0.54) at −1.00 eV. It stays above half of that from −2.88 to +0.83 eV, which reaches beyond those 1.5 eV. Within 1.5 eV of the Fermi level it is lowest (0.15) at +1.10 eV."]}, "run_times": {"this_property": ["Our DFT code, r²SCAN single point with density of states, 2 runs (10 atoms, 256 k-points, 1,350-point k-mesh for the density of states): 41 s each on 16 vCPUs (AMD EPYC).", "Of these, the runs added for the analysis of the shells (methods run: r²SCAN) used 11 vCPU-minutes.", "Of these, the runs added for the analysis of the Fermi level (methods run: r²SCAN) used 11 vCPU-minutes.", "A calculation may also rest on runs that weren't added for it."]}}